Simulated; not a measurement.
{"formula": "Ti3AlN", "space_group": "Pm-3m", "property": "relaxed structure and formation energy", "method": {"name": "r²SCAN", "program": "dft", "known_error": "On compounds other than oxides and halides in our tests, it missed measured formation enthalpies by 0.06 eV per atom and volumes by 1.6% on average."}, "notes": ["A learned potential took the relaxation's first steps, and DFT finished it. No distortion of lower symmetry was looked for, except any that an order of spins or orbitals brings, so the crystal may be unstable against one.", "The hull is built from a list of measured and predicted phases of these elements, in the same method. Most of those were relaxed by a learned potential and then loosely by DFT, which in a few left the potential's cell as it was.", "In our tests the cohesive energies of 22 transition metals missed by 0.4 eV per atom on average, and a compound carries its elements' errors in proportion.", "The states at the Fermi level are averaged over about 0.1 eV.", "The formation energy is relative to ω-Ti (lower in r²SCAN than its usual form), fcc Al and N₂ molecules.", "A real form can lie above another if it is made at high pressure or temperature. DFT can also misrank two forms, as r²SCAN puts rutile above anatase, and hcp Co above bcc."], "values": {"formation_energy_eV_per_atom": -1.032, "energy_above_hull_meV_per_atom": 55, "cohesive_energy_eV_per_atom": 5.52, "band_gap_eV": 0.0, "states_at_fermi_level_per_eV_per_atom": 0.78, "unenhanced_sommerfeld_coefficient_mJ_per_K2_per_mol_of_atoms": 1.83, "density_g_per_cm3": 4.41, "volume_Å3_per_atom": 13.9, "magnetic_order": "none", "dimensions_of_bonding": 3, "is_polar": false, "nearest_neighbours_Å": {"Ti–N": 2.06, "Ti–Al": 2.91}, "neighbours": {"Ti": "2 N at 2.06 Å (180° apart), 8 Ti at 2.91 Å and 4 Al at 2.91 Å", "Al": "12 Ti at 2.91 Å [cuboctahedron]", "N": "6 Ti at 2.06 Å [NTi₆ octahedron]"}, "lowest_mixture_of_other_formulas": [{"formula": "Ti6Al2N", "space_group": "P-3m1", "share_of_atoms": 0.45, "formation_energy_eV_per_atom": -0.727, "structure_is_by_analogy": true}, {"formula": "Ti2AlN", "space_group": "P6_3/mmc", "share_of_atoms": 0.4, "formation_energy_eV_per_atom": -1.288, "structure_is_from": "the Materials Project"}, {"formula": "Ti2N", "space_group": "P4_2/mnm", "share_of_atoms": 0.15, "formation_energy_eV_per_atom": -1.458, "structure_is_from": "the Materials Project"}], "energy_above_that_mixture_meV_per_atom": 29}, "structure": {"cell": {"a": 4.111}, "sites": [["Ti", "3c", 0, 0.5, 0.5], ["Al", "1a", 0, 0, 0], ["N", "1b", 0.5, 0.5, 0.5]], "relaxed_in": "r²SCAN", "before_relaxation": {"source": "a calculated one from the Materials Project", "space_group": "Pm-3m", "cell": {"a": 4.117}, "sites": [["Ti", "3c", 0, 0.5, 0.5], ["Al", "1a", 0, 0, 0], ["N", "1b", 0.5, 0.5, 0.5]]}}, "notes_on_the_results": {"notes": ["The crystal lies 55 meV per atom above another structure of this formula, one built by analogy with a form of Hf₃AlN, in space group Cmcm. That structure has a formation energy of −1.087 eV per atom and 13.8 Å³ per atom, and is listed with 10 atoms in its primitive cell. On its own mesh of k-points, that structure's gap is zero in r²SCAN.", "The relaxed crystal is itself among the listed phases, one from the Materials Project, and the Materials Project or the COD lists a sample in its space group.", "No lower state came from starting with parallel or opposed spins."]}, "run_times": {"relaxation_and_ground_state": ["r²SCAN single point, 11 runs: from 3 s (5 atoms, 500 k-points, light settings) to 65 s (10 atoms, 216 k-points, spin-polarised, light settings) on 4 vCPUs, summing to 4.2 min.", "r²SCAN relaxation (5 atoms, 9×9×9 k-mesh, 4 steps): 13 s on 4 vCPUs (AMD EPYC).", "r²SCAN single point with band energies (5 atoms, 686 k-points, bands at 118 k-points): 11 s on 4 vCPUs (Intel Xeon).", "Together these used 18 vCPU-minutes."]}}